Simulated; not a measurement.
{"formula": "VRu2Ir", "space_group": "P1", "property": "Mössbauer parameters", "of": {"nucleus": "99Ru"}, "method": {"name": "r²SCAN", "program": "dft", "known_error": "In our tests its isomer shifts missed 11 measured ones by 0.06 mm/s on average, of a range of 1.9."}, "notes": ["The parameters are for atoms at rest. Velocities are for the γ ray of 89.4 keV. The coupling is eQVzz, for the excited level's tabulated quadrupole moment Q of +231 mb (Stone, IAEA, INDC(NDS)-0833, 2021). A site's number counts its element's sites in the structure's order.", "The isomer shift is against Ru metal, from the density at the nucleus by a straight line that is fitted to the measured shifts of 11 sites. Four of those are complex ions, which we calculated in salts of our own choice. We haven't compared this nucleus's calculated couplings with measured ones.", "Spin–orbit coupling is left out, which can move the gradients at and beside Ir. In our tests it moved some heavy elements' by next to nothing, and Bi's in Bi₂Se₃ by over half.", "Where the asymmetry is near 1, the signs and Vzz's axis say little."], "structure": {"cell": {"a": 5.068, "b": 5.083, "c": 5.385, "alpha": 106, "beta": 105.36, "gamma": 115.17}, "sites": [["V", "1a", 0, 0, 0], ["V", "1a", 0.4426, 0.9154, 0.3565], ["Ru", "1a", 0.0077, 0.9926, 0.4957], ["Ru", "1a", 0.4317, 0.922, 0.8523], ["Ru", "1a", 0.5052, 0.49, 0.4951], ["Ru", "1a", 0.9278, 0.4142, 0.3383], ["Ir", "1a", 0.5104, 0.5002, 0.0086], ["Ir", "1a", 0.9324, 0.4233, 0.8493]], "relaxed_in": "r²SCAN", "starting_structure": "a calculated one from the Open Quantum Materials Database"}, "values": {"sites": {"Ru1": {"isomer_shift_mm_per_s": 0.0, "quadrupole_coupling_mm_per_s": -0.14, "Vzz_1e21_V_per_m2": -1.76, "asymmetry": 0.92, "Vzz_axis": "at 46° to its shortest bond (to V)"}, "Ru2": {"isomer_shift_mm_per_s": -0.01, "quadrupole_coupling_mm_per_s": 0.14, "Vzz_1e21_V_per_m2": 1.86, "asymmetry": 0.7, "Vzz_axis": "at 67° to its shortest bond (to V)"}, "Ru3": {"isomer_shift_mm_per_s": 0.01, "quadrupole_coupling_mm_per_s": -0.16, "Vzz_1e21_V_per_m2": -2.12, "asymmetry": 0.74, "Vzz_axis": "at 42° to its shortest bond (to V)"}, "Ru4": {"isomer_shift_mm_per_s": 0.04, "quadrupole_coupling_mm_per_s": 0.23, "Vzz_1e21_V_per_m2": 3.02, "asymmetry": 0.77, "Vzz_axis": "at 90° to its shortest bond (to V)"}}, "mean_isomer_shift_mm_per_s": 0.01}, "ground_state": {"method": "r²SCAN", "program": "dft", "energy_above_hull_meV_per_atom": 6, "magnetic_order": "none"}, "notes_on_the_results": {"notes": ["By Löwdin's projections, Ru2's d orbitals hold 7.30 electrons, and dxy + dx²−y² − (dxz + dyz)/2 − dz² is +0.01, with z along the axis of Vzz; Ru3's d orbitals hold 7.29 electrons, and dxy + dx²−y² − (dxz + dyz)/2 − dz² is −0.14, with z along the axis of Vzz; Ru4's d orbitals hold 7.26 electrons, and dxy + dx²−y² − (dxz + dyz)/2 − dz² is +0.15, with z along the axis of Vzz. These counts move charge from anions to cations, so they compare only between sites with like neighbours, and to about 0.03 electron. A positive imbalance makes Vzz more positive, but uneven p orbitals, which aren't counted, often outweigh it."]}, "run_times": {"this_property": ["r²SCAN single point with electric field gradients, 2 runs (8 atoms): 87 s (1,872 k-points) and 3.0 min (3,840 k-points) on 16 vCPUs (AMD EPYC).", "r²SCAN single point (8 atoms, 810 k-points): 48 s on 16 vCPUs (AMD EPYC).", "Together these used 84 vCPU-minutes."]}}